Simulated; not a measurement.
{"formula": "LaAcBiN", "space_group": "P4/nmm", "property": "refractive index and optical absorption", "method": {"name": "r²SCAN+rVV10 by independent particles, moved to HSE06's gap, without excitons, local fields, phonons or spin–orbit coupling", "program": "dft"}, "notes": ["The remaining notes are on the crystal's structure and ground state.", "Without spin–orbit coupling, the gap in r²SCAN+rVV10 of a compound of Pb, Bi or Po can be far wider than the real one, as it is in PbTe and Bi₂Te₃.", "With spin–orbit coupling a gap in r²SCAN+rVV10 is usually too narrow, so it needn't be nearer the real one than the gap without."], "caution": "Some of these results are doubtful; see the notes after them.", "values": {"refractive_index_at_589_nm": null, "onset_of_direct_absorption_at_1_per_μm_eV": null}, "structure": {"origin_choice": 2, "cell": {"a": 4.87, "c": 9.785}, "sites": [["La", "2a", 0.75, 0.25, 0], ["Ac", "2c", 0.25, 0.25, 0.3271], ["Bi", "2c", 0.25, 0.25, 0.7036], ["N", "2c", 0.25, 0.25, 0.0813]], "relaxed_in": "r²SCAN+rVV10", "starting_structure": "a calculated one from the Alexandria database"}, "ground_state": {"method": "r²SCAN+rVV10", "program": "dft", "energy_above_hull_meV_per_atom": 0, "magnetic_order": "none"}, "notes_on_the_results": {"notes": ["The unshifted direct gap is under 0.15 eV. The dipoles grow as one over that gap, and a shift doesn't shrink them, so the absorption near the edge can be far too high. So none of the figures in these notes is given as a value.", "Optical spectrum by independent particles, in the DFT code with r²SCAN+rVV10, without excitons, local fields, phonons or spin–orbit coupling. Every transition is moved up by 0.12 eV, which makes the least direct gap 0.22 eV, as in HSE06. That is also its band gap.", "The transition across r²SCAN+rVV10's least direct gap, at Γ, is forbidden or nearly so: its Kane energy 2|p|²/m is under 0.01 eV. The first one at that point whose mean Kane energy is 1 eV or more lies 0.26 eV higher.", "Averaged over polarisations, absorption reaches 1 per μm (10⁴ cm⁻¹) at 0.36 eV, which is 0.13 eV above the band gap of 0.22 eV, and 10 per μm at 1.30 eV. At 589 nm (2.10 eV) it is 21 per μm.", "Some polarisation reaches 1 per μm at 0.35 eV, and at 1.15 eV all of them do, a spread of 0.80 eV. By axis, it is first reached at 0.35 eV across c and 1.15 eV along c.", "Up to 7 eV, the mean ε₂, smoothed by 0.1 eV, has peaks of 5.7 at 0.7 eV and 13 at 4.1 eV.", "With the ions held, the mean permittivity is 15.65 in the static limit, for a long-wave index of 3.96 and a birefringence of 0.946. At 589 nm the mean refractive index is 3.57 (3.36 across c and 3.97 along c), with a birefringence of 0.614. That photon's energy lies above the direct gap, so the index there is the real part of a complex one, and can change fast with the wavelength. The mean index doesn't rise from 656 nm to 486, where it is 3.61 and 3.56, so it has no Abbe number.", "Sunlight (AM1.5G) offers 69.0 mA/cm² above the band gap of 0.22 eV, of which a film 500 nm thick on a mirror, with no reflection at its front, absorbs 67.7. With only the radiative loss of a perfect absorber with that gap, the film's efficiency would be 2.1%.", "The shift exceeds the gap that it corrects, so the strength of the absorption near the edge is uncertain. With Bi, spin–orbit coupling could lower the edge by anything from almost nothing to about 1.2 eV, and no value from this spectrum is corrected for that. If p, d or f levels of Bi form a band edge, spin–orbit coupling mixes them, which can brighten a weak or forbidden transition, though not one that parity forbids, and can shrink the spread between polarisations. r²SCAN+rVV10 misplaces the f levels of La, so the transitions from or to them are unreliable.", "The remaining notes are on the crystal's structure and ground state.", "Spin–orbit coupling takes the ground state's density of states at the Fermi level from 0.00 to 0.05 per eV per atom."], "on_the_method": {"known_error": "Our tests don't cover a spectrum that fails its checks."}}, "run_times": {"this_property": ["HSE06 single point with band energies, 3 runs (8 atoms, 64 k-points): from 40 s (bands at 3 k-points) to 55 s (bands at 2 k-points) on 16 vCPUs (Intel Xeon), summing to 2.5 min.", "r²SCAN+rVV10 single point with independent-particle optics, 2 runs (8 atoms, 150 k-points): 39 s (1 k-point for the optics, 59 empty bands) and 23 min (90 empty bands, k·p interpolation between the k-points) on 4 vCPUs (Intel Xeon).", "Together these used 2.3 vCPU-hours."]}}